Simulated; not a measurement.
{"formula": "CaCu2O2", "space_group": "I4_1/amd", "property": "Seebeck coefficient against doping and temperature", "of": {"carriers": "electrons"}, "method": {"name": "Boltzmann equation at a constant relaxation time, on r²SCAN's bands with spin–orbit coupling", "program": "The DFT code and BoltzTraP2 26.3.1", "known_error": "In our only tests with gaps over 1 eV in r²SCAN, on three oxides and TiCoSb, whose gaps reach 2.2 eV, it fell short of all 14 measured coefficients, typically by a third."}, "notes": ["BoltzTraP2 interpolated the bands from 78 k-points that symmetry leaves distinct, and misses further points near the edges by about 1 meV.", "Each mass is that of one parabolic band with as many electrons and the same conductivity or Seebeck coefficient.", "The values without an axis are for grains of all orientations side by side.", "While one sign of carrier conducts, the coefficient depends on how the relaxation time changes with energy, and not on its length. The second set of values has scattering in proportion to the density of states, which in doped crystals missed measurements by more, nearly always falling short, and sometimes had the wrong sign.", "Doping only moves the Fermi level in the static crystal's bands, which is crude at 10²¹ per cm³. Phonon drag and polarons are left out, and whether the crystal can be so doped or so heated isn't calculated.", "The remaining notes are on the crystal's structure and ground state.", "r²SCAN binds monovalent Cu in oxides too weakly against divalent Cu and the metal, by about 0.1 eV for each Cu atom in our test against measurement. So it makes Cu₂O unstable against CuO and Cu, though the real one is stable.", "r²SCAN puts Cu's and Ag's filled d levels too high, so such a compound's gap is typically 0.8 to 1.5 eV too narrow, and can close."], "caution": "Some of these results are doubtful; see the notes after them.", "values": {"net_doping_per_cm3": [1e+18, 1e+19, 1e+20, 1e+21], "seebeck_coefficient_microvolt_per_K": {"300 K": [-322, -144, -39, null], "600 K": [-416, -226, -82, null], "900 K": [-484, -291, -139, null]}, "seebeck_coefficient_with_scattering_by_density_of_states_microvolt_per_K": {"300 K": [-269, -99, -12, null], "600 K": [-357, -170, -24, null], "900 K": [-411, -218, -49, null]}, "seebeck_coefficient_by_axis_microvolt_per_K": {"a": {"300 K": [-322, -144, -39, null], "600 K": [-417, -226, -79, null], "900 K": [-482, -289, -133, null]}, "c": {"300 K": [-321, -142, -38, null], "600 K": [-415, -225, -92, null], "900 K": [-490, -298, -156, null]}}, "conductivity_over_relaxation_time_1e18_per_ohm_m_s": {"300 K": [0.1, 1.0, 8.1, null], "600 K": [0.095, 0.92, 7.4, null], "900 K": [0.082, 0.8, 6.4, null]}, "conductivity_over_relaxation_time_by_axis_1e18_per_ohm_m_s": {"a": {"300 K": [0.12, 1.1, 9.5, null], "600 K": [0.11, 1.1, 8.6, null], "900 K": [0.094, 0.92, 7.3, null]}, "c": {"300 K": [0.073, 0.7, 5.4, null], "600 K": [0.066, 0.64, 5.1, null], "900 K": [0.057, 0.56, 4.6, null]}}, "undoped_seebeck_coefficient_microvolt_per_K": {"900 K": -855}, "undoped_seebeck_coefficient_with_scattering_by_density_of_states_microvolt_per_K": {"900 K": -888}, "undoped_seebeck_coefficient_by_axis_microvolt_per_K": {"a": {"900 K": -844}, "c": {"900 K": -891}}, "undoped_conductivity_over_relaxation_time_1e18_per_ohm_m_s": {"900 K": 0.00033}, "undoped_conductivity_over_relaxation_time_by_axis_1e18_per_ohm_m_s": {"a": {"900 K": 0.00038}, "c": {"900 K": 0.00023}}, "undoped_carriers_of_each_sign_per_cm3": {"900 K": 3800000000000000.0}, "fermi_level_above_the_conduction_band_bottom_eV": {"300 K": [-0.03, 0.05, 0.26, null], "600 K": [-0.12, 0.01, 0.24, null], "900 K": [-0.24, -0.05, 0.19, null]}, "conductivity_mass_in_electron_masses": {"300 K": [0.27, 0.28, 0.35, null], "600 K": [0.3, 0.31, 0.38, null], "900 K": [0.34, 0.35, 0.44, null]}, "seebeck_mass_in_electron_masses": {"300 K": [0.26, 0.27, 0.28, null], "600 K": [0.27, 0.28, 0.31, null], "900 K": [0.31, 0.32, 0.39, null]}, "highest_power_factor_over_relaxation_time_1e10_W_per_m_K2_s": {"300 K": 4.7, "600 K": 18, "900 K": 38}, "doping_at_that_power_factor_per_cm3": {"300 K": 7e+20, "600 K": 7e+20, "900 K": 9e+20}, "seebeck_coefficient_at_that_power_factor_microvolt_per_K": {"300 K": -45, "600 K": -83, "900 K": -112}, "with_a_coefficient_of_at_least_100_microvolt_per_K": {"highest_power_factor_over_relaxation_time_1e10_W_per_m_K2_s": {"300 K": 2.1, "600 K": 5.7}, "doping_at_that_power_factor_per_cm3": {"300 K": 1e+19, "600 K": 3e+19}, "seebeck_coefficient_at_that_power_factor_microvolt_per_K": {"300 K": -131, "600 K": -139}}, "gap_of_these_bands_eV": 1.68}, "structure": {"origin_choice": 2, "cell": {"a": 5.247, "c": 9.484}, "sites": [["Ca", "4a", 0, 0.75, 0.125], ["Cu", "8d", 0, 0, 0.5], ["O", "8e", 0, 0.25, 0.1141]], "relaxed_in": "r²SCAN", "starting_structure": "a calculated one from the Materials Project"}, "ground_state": {"method": "r²SCAN", "program": "dft", "energy_above_hull_meV_per_atom": 71, "magnetic_order": "none"}, "notes_on_the_results": {"notes": ["The bands have a gap of 1.68 eV, against a gap of 1.70 eV without spin–orbit coupling.", "Within 0.3 eV of their bottom, the conduction bands have minima at Γ (one valley).", "The undoped values hang on the gap, and the coefficient above all on the assumption that electrons and holes have the same relaxation time. At 900 K they hold only for a perfect crystal, since a real one's defects can outnumber so few carriers. At 900 K the coefficient can be tens of μV/K off, since the sums count no state over 18 kT from the Fermi level. At 300 and 600 K the gap is too wide for the sums to give them.", "A null Seebeck coefficient at one doping is where the Fermi level would lie over 0.5 eV beyond the gap, which wasn't calculated.", "The highest power factor is sought among the dopings of 10¹⁷ to 10²¹ per cm³ that give the coefficient the carriers' own sign, and leave the Fermi level within 0.5 eV of the gap. At 300, 600 and 900 K it is still rising at one of those limits. At 300 and 600 K its coefficient is under 100 μV/K in size, so the carriers' own conduction of heat would leave a poor thermoelectric."]}, "run_times": {"this_property": ["r²SCAN+SOC single point with band energies, 3 runs (10 atoms, 75 k-points): from 10 s (bands at 20 k-points) to 12 s (bands at 38 k-points) on 16 vCPUs, summing to 33 s.", "BoltzTraP2, band interpolation and Boltzmann transport (10 atoms, 8 bands, 78 irreducible k-points): 6 s on 4 vCPUs (AMD EPYC).", "BoltzTraP2, band interpolation and search for valleys (10 atoms, 8 bands, 78 irreducible k-points): 3 s on 4 vCPUs (AMD EPYC).", "Together these used 9.4 vCPU-minutes."]}}